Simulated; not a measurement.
{"formula": "Li4DyY3S8", "space_group": "R-3m", "property": "refractive index and optical absorption", "method": {"name": "r²SCAN by independent particles, moved to HSE06's gap, without excitons, local fields, phonons or spin–orbit coupling", "program": "our DFT code", "known_error": "We have no test with 4f electrons held in the core, and in our tests on 54 other crystals with direct gaps over 1.2 eV, it missed the refractive index measured below the gap by 3% on average."}, "notes": ["The 4f electrons of Dy are held in the core, so every transition from or to them is missing, and the real crystal can absorb light below these onsets.", "The onsets share the error of HSE06's gap. In our tests on six semiconductors with 4f electrons in the core, HSE06's gap was narrower than the measured one, mostly an edge of absorption, by 0.35 eV on average and by up to 0.6.", "The remaining notes are on the crystal's structure and ground state.", "Dy is calculated as trivalent, with its 4f electrons held in the core, so their moment and levels are left out. Its PAW file is pslibrary's, regenerated with an added f projector that was set by agreement with VASP.", "The gap in r²SCAN is usually too narrow, but the 4f levels that are left out, above all Pr's and Tb's, can really lie inside a wide gap, and make the real one narrower still."], "structure": {"cell": {"a": 7.815, "c": 18.521}, "sites": [["Li", "3a", 0, 0, 0], ["Li", "9e", 0.5, 0, 0], ["Dy", "3b", 0, 0, 0.5], ["Y", "9d", 0.5, 0, 0.5], ["S", "6c", 0, 0, 0.2499], ["S", "18h", 0.1665, 0.8335, 0.5832]], "relaxed_in": "r²SCAN", "starting_structure": "a calculated one from the Alexandria database"}, "values": {"refractive_index_at_long_wavelengths": 2.32, "electronic_permittivity": 5.36, "refractive_index_at_589_nm": 2.43, "refractive_index_at_589_nm_by_polarisation": {"across c": 2.47, "along c": 2.36}, "birefringence_at_long_wavelengths": 0.088, "birefringence_at_589_nm": 0.108, "abbe_number": 15, "onset_of_direct_absorption_at_1_per_μm_eV": 3.88, "onset_above_band_gap_eV": 1.0, "onset_of_direct_absorption_at_10_per_μm_eV": 3.94, "direct_absorption_at_589_nm_per_μm": 0, "efficiency_of_an_ideal_solar_cell_0.5_μm_thick_by_direct_absorption_percent": 0.1}, "ground_state": {"method": "r²SCAN", "program": "our DFT code", "energy_above_hull_meV_per_atom": 0, "magnetic_order_without_4f_moments": "none"}, "notes_on_the_results": {"notes": ["Every transition is moved up by 0.53 eV, which makes the least direct gap 2.89 eV, as in HSE06. That is also its band gap, to within 0.02 eV. The calculated cell is nearly 4 copies of a smaller one, whose bands it folds together, so the least direct gap here may be an indirect gap of that smaller cell.", "The transition across r²SCAN's least direct gap, at Γ in this cell's folded zone, is forbidden or nearly so: its Kane energy 2|p|²/m is under 0.01 eV. The first transition at that point whose mean Kane energy is 1 eV or more lies 1.02 eV higher.", "Direct absorption that is under 1 per μm, but can still matter in a thick piece, begins at the least direct gap of 2.89 eV.", "The polarisations' onsets lie close together: their spread, from where one reaches 1 per μm to where all do, is 0.02 eV.", "Up to 10 eV, the mean ε₂, smoothed by 0.1 eV, has peaks of 9.7 at 4.6 eV and 10 at 6.9 eV.", "Sunlight (AM1.5G) offers 2.5 mA/cm² above the band gap of 2.88 eV, of which a film 500 nm thick on a mirror, with no reflection at its front, absorbs 0.0. With only the radiative loss of a perfect absorber with that gap, a film's efficiency would be 0.1%."]}, "run_times": {"this_property": ["Our DFT code, HSE06 single point with band energies (16 atoms, 3×3×3 k-mesh, bands at 3 k-points): 71 s on 16 vCPUs (Intel Xeon).", "Our DFT code, r²SCAN single point with independent-particle optics (16 atoms, 4×4×4 k-mesh, 135 bands, k·p interpolation between the k-points): 86 s on 4 vCPUs (Intel Xeon).", "Our DFT code, r²SCAN single point with independent-particle optics (16 atoms, 4×4×4 k-mesh, 1 k-point for the optics, 46 empty bands): 18 s on 4 vCPUs (Intel Xeon).", "Together these used 26 vCPU-minutes."]}}